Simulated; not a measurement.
{"formula": "BiUTe", "space_group": "P4/nmm", "property": "plasma frequency and Fermi velocity", "method": {"name": "r²SCAN+rVV10", "program": "The DFT code and BoltzTraP2 26.3.1", "known_error": "In our tests on 28 metals, its plasma frequencies missed the measured ones by 13% in the median and were mostly too high, most of all in the magnets Fe and FeSn, at 1.7 and 2.6 times the measured."}, "notes": ["BoltzTraP2 interpolated the bands from 4840 irreducible k-points. The sums over the Fermi surface are at 300 K, without spin–orbit coupling. The plasma frequency is Drude's, unscreened. All electrons are taken to have one mean free path λ, which isn't calculated. Correlations that make electrons heavier are left out.", "In reality an actinide's 5f bands are much changed by spin–orbit coupling and by correlation, which are left out, so these figures are only a rough guide wherever those bands reach the Fermi level.", "These are the figures of the magnetic order that is given, and can change much with that order.", "The remaining notes are on the crystal's structure and ground state.", "A partly filled 5f shell has several states in r²SCAN, and a calculation can end in one that is up to 0.1 eV per atom above the lowest, with another gap and another ranking of the magnetic orders. In our tests, r²SCAN's volumes for metals with moments on uranium ran from 4% too small to 7% too large.", "DFT can miss strong correlation in the 5f bands of uranium, so the real states at the Fermi level may be quite different.", "r²SCAN+rVV10 can give a metal moments that are too large, or that the real one lacks, and can choose the wrong order."], "caution": "The crystal's structure or ground state is in some doubt; see the notes after the results.", "values": {"plasma_frequency_eV": 3.98, "rms_fermi_velocity_1e5_m_per_s": 5.6, "resistivity_times_mean_free_path_1e-16_ohm_m2": 30.2, "lowest_plasma_frequency_eV": 0.65, "highest_plasma_frequency_eV": 4.85, "resistivity_times_mean_free_path_along_best_axis_1e-16_ohm_m2": 21.4, "resistivity_times_mean_free_path_along_worst_axis_1e-16_ohm_m2": 172, "spin_polarisation_of_current_percent": -73}, "structure": {"origin_choice": 2, "cell": {"a": 4.423, "c": 9.37}, "sites": [["Bi", "2a", 0.75, 0.25, 0], ["U", "2c", 0.25, 0.25, 0.281], ["Te", "2c", 0.25, 0.25, 0.6287]], "relaxed_in": "r²SCAN+rVV10", "starting_structure": "a calculated one from the Materials Project"}, "ground_state": {"method": "r²SCAN+rVV10", "program": "dft", "energy_above_hull_meV_per_atom": 0, "magnetic_order": "ferromagnetic", "kind_of_order_is_decided_in_this_method": false}, "notes_on_the_results": {"notes": ["The plasma frequency is 4.85 eV in the ab plane and 0.65 along c, with a root mean square of 3.98.", "The resistivity times λ is 21.4 × 10⁻¹⁶ Ω m² in the ab plane and 172 along c, with a harmonic mean of 30.2.", "The mean plasma frequency is 1.46 eV for the majority spin and 3.70 eV for the minority spin, which add in squares. In these sums the two spins have 0.53 and 0.06 states per eV and atom, with root-mean-square velocities of 2.18 and 16.2 × 10⁵ m/s. With one relaxation time, the current's spin polarisation is 73%, in favour of the minority spin.", "The remaining notes are on the crystal's structure and ground state.", "The ground state's moments on uranium are the spins alone, without the orbital moments that spin–orbit coupling brings. The real moments on uranium, and their order, may be quite different, and in many such metals they vanish.", "The magnetic order is undecided, since the lowest states are too close to rank with confidence."]}, "run_times": {"this_property": ["r²SCAN+rVV10 single point with band energies, 16 runs (6 atoms, 512 k-points, spin-polarised): from 26 s (bands at 50 k-points) to 1.8 min (bands at 968 k-points) on 16 vCPUs (AMD EPYC), summing to 16 min.", "BoltzTraP2, band interpolation and Boltzmann transport, 5 runs (6 atoms): from 9 s (11 bands, 50 irreducible k-points) to 52 s (12 bands, 1,792 irreducible k-points) on 4 vCPUs (AMD EPYC), summing to 2.0 min.", "BoltzTraP2, band interpolation and Boltzmann transport (6 atoms, 12 bands, 4,840 irreducible k-points): 2.3 min on 32 vCPUs (Intel Xeon).", "Together these used 5.7 vCPU-hours."]}}